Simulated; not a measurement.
{"formula": "Sc8Ge3BiTe4", "space_group": "R-3m", "property": "relaxed structure and formation energy", "method": {"name": "r²SCAN", "program": "dft", "known_error": "On compounds other than oxides and halides in our tests, it missed measured formation enthalpies by 0.06 eV per atom and volumes by 1.6% on average. Its competing phases and elements may have used any of our builds. Put on one zero, their energies agreed within 0.13 meV per atom in nine of ten, but about one magnetic run in fifty ended in another state."}, "notes": ["A learned potential took the relaxation's first steps, and DFT finished it. No distortion of lower symmetry was looked for, except any that an order of spins or orbitals brings, so the crystal may be unstable against one.", "The values with spin–orbit coupling rest on a further run, with no atom moved. All the others leave it out.", "The hull is built from a list of measured and predicted phases of these elements, in the same method. Most of those were relaxed by a learned potential and then loosely by DFT, which in a few left the potential's cell as it was.", "In our tests the cohesive energies of 22 transition metals missed by 0.4 eV per atom on average, and a compound carries its elements' errors in proportion.", "Without spin–orbit coupling, which lowers free atoms of Tl, Pb, Bi and Po, the cohesive energy is too high.", "The states at the Fermi level are averaged over about 0.1 eV.", "A label such as Sc1 counts that element's sites, in the structure's order.", "Our list of phases has no other structure of this formula, so none was compared."], "structure": {"cell": {"a": 8.142, "c": 20.195}, "sites": [["Sc", "6c", 0, 0, 0.2391], ["Sc", "18h", 0.1584, 0.8416, 0.0924], ["Ge", "9d", 0.5, 0, 0.5], ["Bi", "3b", 0, 0, 0.5], ["Te", "3a", 0, 0, 0], ["Te", "9e", 0.5, 0, 0]], "relaxed_in": "r²SCAN", "before_relaxation": {"source": "a calculated one from the Alexandria database", "space_group": "R-3m", "cell": {"a": 8.154, "c": 20.206}, "sites": [["Sc", "6c", 0, 0, 0.2393], ["Sc", "18h", 0.1584, 0.8416, 0.0919], ["Ge", "9d", 0.5, 0, 0.5], ["Bi", "3b", 0, 0, 0.5], ["Te", "3a", 0, 0, 0], ["Te", "9e", 0.5, 0, 0]]}}, "values": {"formation_energy_eV_per_atom": -1.162, "energy_above_hull_meV_per_atom": 19, "cohesive_energy_eV_per_atom": 4.61, "band_gap_eV": 0.0, "states_at_fermi_level_per_eV_per_atom": 0.21, "unenhanced_sommerfeld_coefficient_mJ_per_K2_per_mol_of_atoms": 0.48, "density_g_per_cm3": 5.57, "volume_Å3_per_atom": 24.15, "magnetic_order": "none", "formation_energy_with_spin_orbit_eV_per_atom": -1.156, "band_gap_with_spin_orbit_eV": 0.0, "states_at_fermi_level_with_spin_orbit_per_eV_per_atom": 0.22, "dimensions_of_bonding": 3, "is_polar": false, "nearest_neighbours_Å": {"Sc–Ge": 2.74, "Sc–Bi": 2.89, "Sc–Te": 2.91}, "neighbours": {"Sc1": "3 Ge at 2.77 Å and 3 Te at 3.02 Å", "Sc2": "2 Ge at 2.74 Å, 1 Bi at 2.89 Å and 3 Te (1 at 2.91 and 2 at 3.05 Å)", "Ge": "6 Sc (4 at 2.74 and 2 at 2.77 Å) [octahedron, angles 85 to 95°]", "Bi": "6 Sc at 2.89 Å [octahedron, angles 85 to 95°]", "Te1": "6 Sc at 2.91 Å [TeSc₆ octahedron, angles 83 to 97°]", "Te2": "6 Sc (2 at 3.02 and 4 at 3.05 Å) [TeSc₆ octahedron, angles 84 to 96°]"}, "shortest_distances_of_other_pairs_Å": {"Sc–Sc": 3.71}, "lowest_mixture_of_other_formulas": [{"formula": "Sc2GeTe", "space_group": "P6_3/mmc", "share_of_atoms": 0.5, "formation_energy_eV_per_atom": -1.204, "structure_is_by_analogy": true}, {"formula": "Sc3GeTe2", "space_group": "Fddd", "share_of_atoms": 0.375, "formation_energy_eV_per_atom": -1.263, "structure_is_from": "Alexandria"}, {"formula": "ScBi", "space_group": "P6_3/mmc", "share_of_atoms": 0.125, "formation_energy_eV_per_atom": -0.85, "structure_is_from": "our own calculations"}], "energy_above_that_mixture_meV_per_atom": 19}, "notes_on_the_results": {"notes": ["Through its 3 Te, each Sc shares edges with 3 Sc, and corners with 9 Sc (Sc–Te–Sc 83 to 180°). That count leaves out Ge and Bi.", "The formation energy is relative to hcp Sc (ferromagnetic in r²SCAN, unlike the real metal; the moments lower that metal by about 40 meV per Sc atom), diamond Ge, rhombohedral Bi and trigonal Te.", "No lower state came from starting with parallel spins."]}, "run_times": {"relaxation_and_ground_state": ["The learned potential PET-MAD, first guess at the structure, which DFT may not use (16 atoms): 17 s on 4 vCPUs (Intel Xeon).", "r²SCAN single point, 2 runs (16 atoms): 13 s (108 k-points, light settings) and 20 s (3×3×3 k-mesh, spin-polarised) on 4 vCPUs (AMD EPYC).", "r²SCAN single point, 3 runs (16 atoms): from 9 s (108 k-points, spin-polarised, light settings) to 22 s (8×8×8 k-mesh) on 16 vCPUs (AMD EPYC), summing to 40 s.", "r²SCAN relaxation (16 atoms, 5×5×5 k-mesh, 5 steps): 14 s on 16 vCPUs (AMD EPYC).", "r²SCAN single point with band energies (16 atoms, 5×5×5 k-mesh, bands at 65 k-points): 12 s on 16 vCPUs (AMD EPYC).", "r²SCAN single point with density of states (16 atoms, 4×4×4 k-mesh, 8×8×8 k-mesh for the density of states): 15 s on 16 vCPUs (AMD EPYC).", "r²SCAN+SOC single point with density of states (16 atoms, 4×4×4 k-mesh, 8×8×8 k-mesh for the density of states): 43 s on 16 vCPUs (AMD EPYC).", "Together these used 36 vCPU-minutes."]}}